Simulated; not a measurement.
{"formula": "TmTi2Ga4", "space_group": "I4/mmm", "property": "altermagnetism and spin splitting", "method": {"name": "r²SCAN", "program": "our DFT code", "known_error": "Its classing of a given order agreed with a second analysis for all 137 antiferromagnets in our tests, so it is as sure as the calculated order and structure."}, "notes": ["The class leaves out the moments of the 4f electrons that are held in the core, and so holds only while those have no order of their own.", "The remaining notes are on the crystal's structure and ground state.", "Tm is calculated as trivalent, with its 4f electrons held in the core, so their moment and levels are left out. Its PAW file is pslibrary's, regenerated with an added f projector that was set by agreement with VASP.", "r²SCAN can give a metal moments that are too large, or that the real one lacks, and can choose the wrong order."], "values": {"is_altermagnet_without_4f_moments": false, "largest_spin_moment_within_a_sphere_without_4f_moments_μB": 0.73}, "structure": {"cell": {"a": 6.636, "c": 5.524}, "sites": [["Tm", "2a", 0, 0, 0], ["Ti", "4d", 0, 0.5, 0.25], ["Ga", "8h", 0.3047, 0.3047, 0]], "relaxed_in": "r²SCAN", "starting_structure": "a calculated one from the Materials Project"}, "ground_state": {"method": "r²SCAN", "program": "our DFT code", "energy_above_hull_meV_per_atom": 1, "magnetic_order_without_4f_moments": "antiferromagnetic"}, "notes_on_the_results": {"notes": ["In the calculated order, spins are parallel out to 2.76 Å, and opposed in all of the Ti–Ti pairs at 4.69 Å and in all at 5.44 Å. The real crystal's pattern can be another.", "It isn't an altermagnet, since a translation takes one spin's atoms to the other's, which makes the two spins' bands the same at every k-point. None of the orders that were searched is one."]}}